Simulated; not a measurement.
{"material": "monolayer PtS₂ on VN(100)", "family": "contacts to monolayer semiconductors", "design": {"channel": "PtS2", "contact": "VN", "face": null}, "system": "monolayer PtS₂ on VN(100)", "channel": "PtS₂", "contact": "VN", "contact_structure": "rock salt", "contact_face": "(100)", "method": "One unstrained sheet on a slab of the contact, relaxed in r²SCAN+rVV10 by our DFT code, with 0.1 eV of Gaussian smearing, from a structure that the learned potential PET-MAD had chosen and relaxed. The free sheet's HSE06 band edges, with spin–orbit shifts from r²SCAN in VASP, are placed by the electrostatic potential at the sheet's innermost atoms. The values are the cells' weighted mean.", "check_against_measurements": {"summary": "Against published spectra of 18 monolayers on clean conductors (such as those of Bruix et al.), hole barriers were 0.20 eV off (root mean square, and 0.64 at worst), and the change from one channel to another 0.13 eV off, while three monolayer transistors' electron barriers (Xing et al. and Liu et al.) were 0.16 to 0.63 eV under the calculated ones. The change from one contact to another is much less sure: in those spectra it was 0.23 eV off, no better than predicting no change (0.20), and in devices, mostly of thicker flakes that were calculated as one sheet, it was 0.34 eV off against 0.42, a gain that rests on one laboratory's series, with only 5 of 14 large calculated changes measured at half their size or more. One more measured contact gave no result, as its relaxation didn't settle. A later comparison, with one spectrum each of MoSSe, WSSe, PtTe₂, phosphorene, arsenene and PbI₂ (such as that of Sakano et al.), was worse: their hole barriers were 0.38 eV off (0.73 for phosphorene), and a change of channel 0.41 eV, against 0.73 for predicting none. Beyond those, only the dichalcogenides of Mo and W, PtSe₂, InSe and GaSe were compared. The other properties, the metallic compounds and most of the other contacts weren't.", "properties": {"electron barrier": {"bar": "missed, with an error of 0.23 eV in a change of contact in spectra, against 0.20 for predicting no change, though it met the bar in devices and, over all the spectra, for a change of channel", "least_change_taken_as_resolved": "0.45 eV"}, "hole barrier": {"bar": "missed, with an error of 0.23 eV in a change of contact in spectra, against 0.20 for predicting no change, though it met the bar in devices and, over all the spectra, for a change of channel", "least_change_taken_as_resolved": "0.45 eV"}}, "failed": {"a barrier's change between two contacts, against spectra": "an error in a change of 0.23 eV, against a bar of 0.40 and 0.20 for predicting no change, though it beat that against devices"}}, "limits": "This is an ideal, clean and static contact to an undoped sheet, unlike a metal that is evaporated straight onto one. The free sheet's edges are moved rigidly, which leaves out the contact's screening of the gap and the mixing of their states. Barriers read from transistors can be far lower. Only pure Fe, Co and Ni have spin, and no charge density wave is looked for, though a contact's free top layer can relax into one. The sheet can shift one thin slab's work function by up to about 0.3 eV.", "caution": "Some of these results are doubtful; see the notes after them.", "definitions": "The electron barrier is the sheet's conduction edge less the Fermi level, and the hole barrier the Fermi level less its valence edge. The spacing is between the two facing planes of atoms. The work of separation parts the two without letting either relax.", "free_sheet": {"structure": "1T", "lattice_A": [3.523, 3.523], "ionisation_energy_eV": 6.964, "electron_affinity_eV": 4.313}, "values": {"electron_barrier_eV": 0.802, "hole_barrier_eV": 1.848, "work_function_of_slab_underside_eV": 3.778, "vacuum_level_change_on_adding_sheet_eV": 1.278, "rigid_work_of_separation_J_per_m2": 1.21, "spacing_between_outer_planes_A": 2.563}, "cells": [{"contact_thickness": "5 planes", "contact_strains": [0.0332, -0.0058], "area_A2": 129.0, "weight": 0.5, "values": {"electron_barrier_eV": 0.807, "hole_barrier_eV": 1.844, "work_function_of_slab_underside_eV": 3.766, "vacuum_level_change_on_adding_sheet_eV": 1.294, "rigid_work_of_separation_J_per_m2": 1.196, "spacing_between_outer_planes_A": 2.564}, "largest_force_eV_per_A": 0.031, "structure_from_learned_potential": {"cell_A": [[0.0, 12.205, 0.0], [-10.57, -6.103, 0.0], [0.0, 0.0, 27.493]], "symbols": ["Pt", "S", "S", "Pt", "S", "S", "Pt", "S", "S", "Pt", "S", "S", "Pt", "S", "S", "Pt", "S", "S", "Pt", "S", "S", "Pt", "S", "S", "Pt", "S", "S", "Pt", "S", "S", "Pt", "S", "S", "Pt", "S", "S", "V", "V", "V", "V", "V", "V", "V", "V", "V", "V", "V", "V", "V", "V", "V", "N", "N", "N", "N", "N", "N", "N", "N", "N", "N", "N", "N", "N", "N", "N", "V", "V", "V", "V", "V", "V", "V", "V", "V", "V", "V", "V", "V", "V", "V", "N", "N", "N", "N", "N", "N", "N", "N", "N", "N", "N", "N", "N", "N", "N", "V", "V", "V", "V", "V", "V", "V", "V", "V", "V", "V", "V", "V", "V", "V", "N", "N", "N", "N", "N", "N", "N", "N", "N", "N", "N", "N", "N", "N", "N", "V", "V", "V", "V", "V", "V", "V", "V", "V", "V", "V", "V", "V", "V", "V", "N", "N", "N", "N", "N", "N", "N", "N", "N", "N", "N", "N", "N", "N", "N", "V", "V", "V", "V", "V", "V", "V", "V", "V", "V", "V", "V", "V", "V", "V", "N", "N", "N", "N", "N", "N", "N", "N", "N", "N", "N", "N", "N", "N", "N"], "positions_A": [[-15.582, 1.461, 19.138], [-15.552, 3.565, 20.29], [-13.905, 2.448, 17.802], [-12.061, 1.482, 19.022], [-12.08, 3.473, 20.343], [-10.292, 2.482, 17.793], [-13.763, 4.531, 19.022], [-13.747, 6.524, 20.336], [-11.873, 5.563, 17.922], [-15.459, 7.574, 19.043], [-15.449, 9.564, 20.373], [-13.623, 8.565, 17.863], [-10.236, 4.483, 19.186], [-10.237, 6.498, 20.493], [-8.475, 5.481, 18.028], [-11.939, 7.576, 19.182], [-11.959, 9.676, 20.344], [-10.178, 8.594, 17.964], [-13.748, 10.63, 19.071], [-13.779, 12.662, 20.328], [-12.078, 11.702, 17.769], [-6.712, 4.474, 19.196], [-6.707, 6.504, 20.475], [-5.044, 5.515, 17.945], [-8.482, 7.569, 19.257], [-8.474, 9.719, 20.345], [-6.816, 8.572, 17.939], [-10.231, 10.674, 19.038], [-10.265, 12.73, 20.264], [-8.481, 11.71, 17.736], [-6.727, 10.667, 19.009], [-6.698, 12.699, 20.257], [-4.869, 11.713, 17.75], [-8.477, 13.691, 19.008], [-8.482, 15.62, 20.414], [-6.658, 14.67, 17.811], [-0.412, 0.052, 15.145], [-0.157, 3.918, 15.104], [-2.349, 2.132, 15.149], [-4.503, -0.168, 15.207], [-6.359, -2.07, 15.093], [-8.092, -4.127, 15.123], [0.166, 8.43, 15.228], [-1.818, 5.927, 15.207], [-4.346, 4.123, 15.099], [-6.527, 2.241, 15.217], [-8.436, -0.303, 15.232], [-2.09, 10.153, 15.091], [-3.876, 8.224, 15.189], [-6.164, 6.102, 15.106], [-8.321, 4.223, 15.122], [-6.326, 4.157, 15.323], [-6.17, 8.115, 15.219], [-8.291, 6.192, 15.256], [-10.57, 4.225, 15.288], [-1.93, 8.125, 15.265], [-4.118, 6.138, 15.242], [-6.448, -0.034, 15.285], [-8.435, -2.204, 15.293], [-10.795, -4.146, 15.259], [-2.307, 0.007, 15.233], [-4.206, -2.072, 15.28], [-8.47, 2.145, 15.304], [-10.466, -0.116, 15.281], [-2.192, 4.051, 15.29], [-4.368, 2.05, 15.246], [-8.456, 6.102, 13.231], [-8.456, -2.034, 13.231], [0.0, 2.034, 13.231], [-2.114, 0.0, 13.231], [-4.228, -2.034, 13.231], [-6.342, 8.137, 13.231], [-8.456, 2.034, 13.231], [0.0, 6.102, 13.231], [-2.114, 4.068, 13.231], [-4.228, 2.034, 13.231], [-6.342, 0.0, 13.231], [-10.57, 4.068, 13.231], [-2.114, 8.137, 13.231], [-4.228, 6.102, 13.231], [-6.342, 4.068, 13.231], [-4.228, 4.068, 13.244], [-4.228, 8.137, 13.244], [-6.342, 6.102, 13.244], [-8.456, 4.068, 13.244], [-10.57, 2.034, 13.244], [-2.114, 6.102, 13.244], [-4.228, 0.0, 13.244], [-6.342, -2.034, 13.244], [-8.456, -4.068, 13.244], [-10.57, 6.102, 13.244], [-2.114, 10.171, 13.244], [-6.342, 2.034, 13.244], [-8.456, 0.0, 13.244], [-10.57, -2.034, 13.244], [-2.114, 2.034, 13.244], [-6.342, 6.102, 11.28], [-6.342, -2.034, 11.28], [-8.456, -4.068, 11.28], [-10.57, 6.102, 11.28], [-2.114, 10.171, 11.28], [-4.228, 8.137, 11.28], [-6.342, 2.034, 11.28], [-8.456, 0.0, 11.28], [-10.57, -2.034, 11.28], [-2.114, 2.034, 11.28], [-4.228, 0.0, 11.28], [-8.456, 4.068, 11.28], [-10.57, 2.034, 11.28], [-2.114, 6.102, 11.28], [-4.228, 4.068, 11.28], [-2.114, 4.068, 11.147], [-2.114, 8.137, 11.147], [-4.228, 6.102, 11.147], [-6.342, 4.068, 11.147], [-8.456, 2.034, 11.147], [-10.57, 0.0, 11.147], [-2.114, 0.0, 11.147], [-4.228, -2.034, 11.147], [-6.342, 8.137, 11.147], [-8.456, 6.102, 11.147], [-10.57, 4.068, 11.147], [-4.228, 2.034, 11.147], [-6.342, 0.0, 11.147], [-8.456, -2.034, 11.147], [-10.57, -4.068, 11.147], [-4.228, 6.102, 9.027], [-4.228, -2.034, 9.027], [-6.342, 8.137, 9.027], [-8.456, 6.102, 9.027], [-10.57, 4.068, 9.027], [-2.114, 8.137, 9.027], [-4.228, 2.034, 9.027], [-6.342, 0.0, 9.027], [-8.456, -2.034, 9.027], [-10.57, -4.068, 9.027], [-2.114, 0.0, 9.027], [-6.342, 4.068, 9.027], [-8.456, 2.034, 9.027], [-10.57, 0.0, 9.027], [-2.114, 4.068, 9.027], [0.0, 4.068, 9.159], [-10.57, 2.034, 9.159], [-2.114, 6.102, 9.159], [-4.228, 4.068, 9.159], [-6.342, 2.034, 9.159], [-8.456, 0.0, 9.159], [-10.57, 6.102, 9.159], [-2.114, 10.171, 9.159], [-4.228, 8.137, 9.159], [-6.342, 6.102, 9.159], [-8.456, 4.068, 9.159], [-2.114, 2.034, 9.159], [-4.228, 0.0, 9.159], [-6.342, -2.034, 9.159], [-8.456, -4.068, 9.159], [-2.114, 6.102, 7.24], [-2.114, 10.171, 7.24], [-4.228, 8.137, 7.24], [-6.342, 6.102, 7.24], [-8.456, 4.068, 7.24], [0.0, 8.137, 7.24], [-2.114, 2.034, 7.24], [-4.228, 0.0, 7.24], [-6.342, -2.034, 7.24], [-8.456, -4.068, 7.24], [0.0, 0.0, 7.24], [-4.228, 4.068, 7.24], [-6.342, 2.034, 7.24], [-8.456, 0.0, 7.24], [0.0, 4.068, 7.24], [-8.456, -2.034, 7.0], [-8.456, 2.034, 7.0], [-10.57, 0.0, 7.0], [-2.114, 4.068, 7.0], [-4.228, 2.034, 7.0], [-6.342, 0.0, 7.0], [-8.456, 6.102, 7.0], [-10.57, 4.068, 7.0], [-2.114, 8.137, 7.0], [-4.228, 6.102, 7.0], [-6.342, 4.068, 7.0], [-10.57, -4.068, 7.0], [-2.114, 0.0, 7.0], [-4.228, -2.034, 7.0], [-6.342, 8.137, 7.0]]}, "structure_after_dft": {"cell_A": [[0.0, 12.205, 0.0], [-10.57, -6.103, 0.0], [0.0, 0.0, 27.493]], "symbols": ["Pt", "S", "S", "Pt", "S", "S", "Pt", "S", "S", "Pt", "S", "S", "Pt", "S", "S", "Pt", "S", "S", "Pt", "S", "S", "Pt", "S", "S", "Pt", "S", "S", "Pt", "S", "S", "Pt", "S", "S", "Pt", "S", "S", "V", "V", "V", "V", "V", "V", "V", "V", "V", "V", "V", "V", "V", "V", "V", "N", "N", "N", "N", "N", "N", "N", "N", "N", "N", "N", "N", "N", "N", "N", "V", "V", "V", "V", "V", "V", "V", "V", "V", "V", "V", "V", "V", "V", "V", "N", "N", "N", "N", "N", "N", "N", "N", "N", "N", "N", "N", "N", "N", "N", "V", "V", "V", "V", "V", "V", "V", "V", "V", "V", "V", "V", "V", "V", "V", "N", "N", "N", "N", "N", "N", "N", "N", "N", "N", "N", "N", "N", "N", "N", "V", "V", "V", "V", "V", "V", "V", "V", "V", "V", "V", "V", "V", "V", "V", "N", "N", "N", "N", "N", "N", "N", "N", "N", "N", "N", "N", "N", "N", "N", "V", "V", "V", "V", "V", "V", "V", "V", "V", "V", "V", "V", "V", "V", "V", "N", "N", "N", "N", "N", "N", "N", "N", "N", "N", "N", "N", "N", "N", "N"], "positions_A": [[-15.856, 1.249, 18.941], [-15.845, 3.297, 20.22], [-14.109, 2.253, 17.74], [-12.294, 1.257, 18.984], [-12.32, 3.235, 20.335], [-10.504, 2.266, 17.768], [-14.02, 4.296, 19.031], [-13.999, 6.302, 20.331], [-12.19, 5.257, 17.883], [-15.681, 7.376, 19.002], [-15.705, 9.454, 20.201], [-13.784, 8.37, 17.875], [-10.486, 4.235, 19.136], [-10.441, 6.229, 20.443], [-8.804, 5.212, 17.846], [-12.16, 7.323, 19.191], [-11.816, 9.248, 20.529], [-10.462, 8.338, 17.923], [-13.965, 10.42, 18.981], [-14.103, 12.427, 20.164], [-12.273, 11.459, 17.776], [-6.968, 4.295, 18.985], [-6.942, 6.279, 20.281], [-5.526, 5.466, 17.53], [-8.744, 7.325, 19.144], [-8.733, 9.462, 20.279], [-7.15, 8.368, 17.779], [-10.452, 10.437, 18.997], [-10.484, 12.497, 20.225], [-8.717, 11.532, 17.696], [-6.981, 10.444, 18.92], [-6.909, 12.457, 20.2], [-5.065, 11.506, 17.707], [-8.689, 13.48, 18.973], [-8.655, 15.431, 20.337], [-6.862, 14.455, 17.741], [-0.352, 0.124, 15.081], [-0.141, 3.931, 15.073], [-2.501, 2.064, 15.16], [-4.583, -0.099, 15.172], [-6.22, -1.993, 15.074], [-7.981, -4.078, 15.176], [-0.004, 8.357, 15.211], [-1.887, 5.864, 15.193], [-4.455, 4.12, 15.106], [-6.646, 2.099, 15.189], [-8.618, -0.255, 15.197], [-2.028, 10.294, 15.109], [-3.89, 8.172, 15.188], [-6.108, 6.02, 15.172], [-8.571, 4.357, 15.144], [-6.5, 4.07, 15.273], [-6.072, 8.122, 15.23], [-8.343, 6.257, 15.253], [-10.572, 4.253, 15.319], [-1.959, 8.153, 15.279], [-4.062, 6.139, 15.25], [-6.563, 0.007, 15.285], [-8.45, -2.204, 15.27], [-10.782, -4.101, 15.212], [-2.314, 0.079, 15.266], [-4.149, -2.048, 15.27], [-8.593, 2.085, 15.258], [-10.535, -0.078, 15.3], [-2.26, 3.974, 15.281], [-4.483, 2.013, 15.252], [-8.456, 6.102, 13.277], [-8.456, -2.034, 13.277], [0.0, 2.034, 13.277], [-2.114, 0.0, 13.277], [-4.228, -2.034, 13.277], [-6.342, 8.137, 13.277], [-8.456, 2.034, 13.277], [0.0, 6.102, 13.277], [-2.114, 4.068, 13.277], [-4.228, 2.034, 13.277], [-6.342, 0.0, 13.277], [-10.57, 4.068, 13.277], [-2.114, 8.137, 13.277], [-4.228, 6.102, 13.277], [-6.342, 4.068, 13.277], [-4.228, 4.068, 13.185], [-4.228, 8.137, 13.185], [-6.342, 6.102, 13.185], [-8.456, 4.068, 13.185], [-10.57, 2.034, 13.185], [-2.114, 6.102, 13.185], [-4.228, 0.0, 13.185], [-6.342, -2.034, 13.185], [-8.456, -4.068, 13.185], [-10.57, 6.102, 13.185], [-2.114, 10.171, 13.185], [-6.342, 2.034, 13.185], [-8.456, 0.0, 13.185], [-10.57, -2.034, 13.185], [-2.114, 2.034, 13.185], [-6.342, 6.102, 11.167], [-6.342, -2.034, 11.167], [-8.456, -4.068, 11.167], [-10.57, 6.102, 11.167], [-2.114, 10.171, 11.167], [-4.228, 8.137, 11.167], [-6.342, 2.034, 11.167], [-8.456, 0.0, 11.167], [-10.57, -2.034, 11.167], [-2.114, 2.034, 11.167], [-4.228, 0.0, 11.167], [-8.456, 4.068, 11.167], [-10.57, 2.034, 11.167], [-2.114, 6.102, 11.167], [-4.228, 4.068, 11.167], [-2.114, 4.068, 11.185], [-2.114, 8.137, 11.185], [-4.228, 6.102, 11.185], [-6.342, 4.068, 11.185], [-8.456, 2.034, 11.185], [-10.57, 0.0, 11.185], [-2.114, 0.0, 11.185], [-4.228, -2.034, 11.185], [-6.342, 8.137, 11.185], [-8.456, 6.102, 11.185], [-10.57, 4.068, 11.185], [-4.228, 2.034, 11.185], [-6.342, 0.0, 11.185], [-8.456, -2.034, 11.185], [-10.57, -4.068, 11.185], [-4.228, 6.102, 9.144], [-4.228, -2.034, 9.144], [-6.342, 8.137, 9.144], [-8.456, 6.102, 9.144], [-10.57, 4.068, 9.144], [-2.114, 8.137, 9.144], [-4.228, 2.034, 9.144], [-6.342, 0.0, 9.144], [-8.456, -2.034, 9.144], [-10.57, -4.068, 9.144], [-2.114, 0.0, 9.144], [-6.342, 4.068, 9.144], [-8.456, 2.034, 9.144], [-10.57, 0.0, 9.144], [-2.114, 4.068, 9.144], [0.0, 4.068, 9.151], [-10.57, 2.034, 9.151], [-2.114, 6.102, 9.151], [-4.228, 4.068, 9.151], [-6.342, 2.034, 9.151], [-8.456, 0.0, 9.151], [-10.57, 6.102, 9.151], [-2.114, 10.171, 9.151], [-4.228, 8.137, 9.151], [-6.342, 6.102, 9.151], [-8.456, 4.068, 9.151], [-2.114, 2.034, 9.151], [-4.228, 0.0, 9.151], [-6.342, -2.034, 9.151], [-8.456, -4.068, 9.151], [-2.114, 6.102, 7.276], [-2.114, 10.171, 7.276], [-4.228, 8.137, 7.276], [-6.342, 6.102, 7.276], [-8.456, 4.068, 7.276], [0.0, 8.137, 7.276], [-2.114, 2.034, 7.276], [-4.228, 0.0, 7.276], [-6.342, -2.034, 7.276], [-8.456, -4.068, 7.276], [0.0, 0.0, 7.276], [-4.228, 4.068, 7.276], [-6.342, 2.034, 7.276], [-8.456, 0.0, 7.276], [0.0, 4.068, 7.276], [-8.456, -2.034, 7.026], [-8.456, 2.034, 7.026], [-10.57, 0.0, 7.026], [-2.114, 4.068, 7.026], [-4.228, 2.034, 7.026], [-6.342, 0.0, 7.026], [-8.456, 6.102, 7.026], [-10.57, 4.068, 7.026], [-2.114, 8.137, 7.026], [-4.228, 6.102, 7.026], [-6.342, 4.068, 7.026], [-10.57, -4.068, 7.026], [-2.114, 0.0, 7.026], [-4.228, -2.034, 7.026], [-6.342, 8.137, 7.026]]}}, {"contact_thickness": "6 planes", "contact_strains": [0.0332, -0.0058], "area_A2": 129.0, "weight": 0.5, "values": {"electron_barrier_eV": 0.798, "hole_barrier_eV": 1.853, "work_function_of_slab_underside_eV": 3.789, "vacuum_level_change_on_adding_sheet_eV": 1.262, "rigid_work_of_separation_J_per_m2": 1.225, "spacing_between_outer_planes_A": 2.562}, "largest_force_eV_per_A": 0.028, "structure_from_learned_potential": {"cell_A": [[0.0, 12.205, 0.0], [-10.57, -6.103, 0.0], [0.0, 0.0, 29.641]], "symbols": ["Pt", "S", "S", "Pt", "S", "S", "Pt", "S", "S", "Pt", "S", "S", "Pt", "S", "S", "Pt", "S", "S", "Pt", "S", "S", "Pt", "S", "S", "Pt", "S", "S", "Pt", "S", "S", "Pt", "S", "S", "Pt", "S", "S", "V", "V", "V", "V", "V", "V", "V", "V", "V", "V", "V", "V", "V", "V", "V", "N", "N", "N", "N", "N", "N", "N", "N", "N", "N", "N", "N", "N", "N", "N", "V", "V", "V", "V", "V", "V", "V", "V", "V", "V", "V", "V", "V", "V", "V", "N", "N", "N", "N", "N", "N", "N", "N", "N", "N", "N", "N", "N", "N", "N", "V", "V", "V", "V", "V", "V", "V", "V", "V", "V", "V", "V", "V", "V", "V", "N", "N", "N", "N", "N", "N", "N", "N", "N", "N", "N", "N", "N", "N", "N", "V", "V", "V", "V", "V", "V", "V", "V", "V", "V", "V", "V", "V", "V", "V", "N", "N", "N", "N", "N", "N", "N", "N", "N", "N", "N", "N", "N", "N", "N", "V", "V", "V", "V", "V", "V", "V", "V", "V", "V", "V", "V", "V", "V", "V", "N", "N", "N", "N", "N", "N", "N", "N", "N", "N", "N", "N", "N", "N", "N", "V", "V", "V", "V", "V", "V", "V", "V", "V", "V", "V", "V", "V", "V", "V", "N", "N", "N", "N", "N", "N", "N", "N", "N", "N", "N", "N", "N", "N", "N"], "positions_A": [[-15.343, 1.506, 21.331], [-15.309, 3.633, 22.455], [-13.68, 2.485, 19.987], [-11.846, 1.507, 21.184], [-11.843, 3.532, 22.456], [-10.094, 2.502, 19.939], [-13.54, 4.575, 21.142], [-13.515, 6.579, 22.433], [-11.642, 5.607, 19.994], [-15.252, 7.614, 21.163], [-15.234, 9.58, 22.523], [-13.423, 8.586, 19.955], [-10.008, 4.535, 21.279], [-10.016, 6.547, 22.58], [-8.203, 5.548, 20.167], [-11.711, 7.605, 21.257], [-11.733, 9.676, 22.465], [-9.93, 8.626, 20.067], [-13.538, 10.649, 21.222], [-13.547, 12.665, 22.503], [-11.889, 11.722, 19.929], [-6.486, 4.518, 21.358], [-6.487, 6.548, 22.641], [-4.811, 5.553, 20.109], [-8.238, 7.621, 21.387], [-8.256, 9.763, 22.486], [-6.531, 8.641, 20.115], [-10.014, 10.702, 21.167], [-10.05, 12.741, 22.413], [-8.281, 11.753, 19.89], [-6.496, 10.718, 21.175], [-6.483, 12.767, 22.409], [-4.677, 11.74, 19.882], [-8.275, 13.731, 21.159], [-8.285, 15.672, 22.55], [-6.468, 14.717, 19.958], [-0.342, -0.042, 17.281], [-0.026, 4.039, 17.212], [-2.454, 2.157, 17.309], [-4.422, -0.223, 17.337], [-6.486, -2.158, 17.218], [-8.403, -4.12, 17.218], [0.234, 8.334, 17.33], [-1.784, 5.973, 17.308], [-4.267, 4.111, 17.215], [-6.386, 2.27, 17.341], [-8.384, -0.226, 17.344], [-2.108, 10.181, 17.202], [-3.842, 8.151, 17.275], [-6.479, 6.161, 17.217], [-8.351, 4.176, 17.224], [-6.332, 4.206, 17.453], [-6.356, 8.086, 17.364], [-8.517, 6.145, 17.376], [-10.562, 4.149, 17.418], [-1.906, 8.113, 17.386], [-4.138, 6.155, 17.324], [-6.391, -0.085, 17.406], [-8.503, -2.16, 17.445], [-10.68, -4.113, 17.316], [-2.304, 0.019, 17.391], [-4.225, -2.145, 17.414], [-8.383, 2.098, 17.416], [-10.411, -0.004, 17.409], [-2.139, 4.068, 17.423], [-4.386, 2.046, 17.418], [-8.456, 6.102, 15.43], [-8.456, -2.034, 15.43], [0.0, 2.034, 15.43], [-2.114, 0.0, 15.43], [-4.228, -2.034, 15.43], [-6.342, 8.137, 15.43], [-8.456, 2.034, 15.43], [0.0, 6.102, 15.43], [-2.114, 4.068, 15.43], [-4.228, 2.034, 15.43], [-6.342, 0.0, 15.43], [-10.57, 4.068, 15.43], [-2.114, 8.137, 15.43], [-4.228, 6.102, 15.43], [-6.342, 4.068, 15.43], [-4.228, 4.068, 15.305], [-4.228, 8.137, 15.305], [-6.342, 6.102, 15.305], [-8.456, 4.068, 15.305], [-10.57, 2.034, 15.305], [-2.114, 6.102, 15.305], [-4.228, 0.0, 15.305], [-6.342, -2.034, 15.305], [-8.456, -4.068, 15.305], [-10.57, 6.102, 15.305], [-2.114, 10.171, 15.305], [-6.342, 2.034, 15.305], [-8.456, 0.0, 15.305], [-10.57, -2.034, 15.305], [-2.114, 2.034, 15.305], [-6.342, 6.102, 13.149], [-6.342, -2.034, 13.149], [-8.456, -4.068, 13.149], [-10.57, 6.102, 13.149], [-2.114, 10.171, 13.149], [-4.228, 8.137, 13.149], [-6.342, 2.034, 13.149], [-8.456, 0.0, 13.149], [-10.57, -2.034, 13.149], [-2.114, 2.034, 13.149], [-4.228, 0.0, 13.149], [-8.456, 4.068, 13.149], [-10.57, 2.034, 13.149], [-2.114, 6.102, 13.149], [-4.228, 4.068, 13.149], [-2.114, 4.068, 13.303], [-2.114, 8.137, 13.303], [-4.228, 6.102, 13.303], [-6.342, 4.068, 13.303], [-8.456, 2.034, 13.303], [-10.57, 0.0, 13.303], [-2.114, 0.0, 13.303], [-4.228, -2.034, 13.303], [-6.342, 8.137, 13.303], [-8.456, 6.102, 13.303], [-10.57, 4.068, 13.303], [-4.228, 2.034, 13.303], [-6.342, 0.0, 13.303], [-8.456, -2.034, 13.303], [-10.57, -4.068, 13.303], [-4.228, 6.102, 11.323], [-4.228, -2.034, 11.323], [-6.342, 8.137, 11.323], [-8.456, 6.102, 11.323], [-10.57, 4.068, 11.323], [-2.114, 8.137, 11.323], [-4.228, 2.034, 11.323], [-6.342, 0.0, 11.323], [-8.456, -2.034, 11.323], [-10.57, -4.068, 11.323], [-2.114, 0.0, 11.323], [-6.342, 4.068, 11.323], [-8.456, 2.034, 11.323], [-10.57, 0.0, 11.323], [-2.114, 4.068, 11.323], [0.0, 4.068, 11.144], [-10.57, 2.034, 11.144], [-2.114, 6.102, 11.144], [-4.228, 4.068, 11.144], [-6.342, 2.034, 11.144], [-8.456, 0.0, 11.144], [-10.57, 6.102, 11.144], [-2.114, 10.171, 11.144], [-4.228, 8.137, 11.144], [-6.342, 6.102, 11.144], [-8.456, 4.068, 11.144], [-2.114, 2.034, 11.144], [-4.228, 0.0, 11.144], [-6.342, -2.034, 11.144], [-8.456, -4.068, 11.144], [-2.114, 6.102, 9.021], [-2.114, 10.171, 9.021], [-4.228, 8.137, 9.021], [-6.342, 6.102, 9.021], [-8.456, 4.068, 9.021], [0.0, 8.137, 9.021], [-2.114, 2.034, 9.021], [-4.228, 0.0, 9.021], [-6.342, -2.034, 9.021], [-8.456, -4.068, 9.021], [0.0, 0.0, 9.021], [-4.228, 4.068, 9.021], [-6.342, 2.034, 9.021], [-8.456, 0.0, 9.021], [0.0, 4.068, 9.021], [-8.456, -2.034, 9.152], [-8.456, 2.034, 9.152], [-10.57, 0.0, 9.152], [-2.114, 4.068, 9.152], [-4.228, 2.034, 9.152], [-6.342, 0.0, 9.152], [-8.456, 6.102, 9.152], [-10.57, 4.068, 9.152], [-2.114, 8.137, 9.152], [-4.228, 6.102, 9.152], [-6.342, 4.068, 9.152], [-10.57, -4.068, 9.152], [-2.114, 0.0, 9.152], [-4.228, -2.034, 9.152], [-6.342, 8.137, 9.152], [-10.57, 0.0, 7.237], [-10.57, 4.068, 7.237], [-2.114, 8.137, 7.237], [-4.228, 6.102, 7.237], [-6.342, 4.068, 7.237], [-8.456, 2.034, 7.237], [-10.57, -4.068, 7.237], [-2.114, 0.0, 7.237], [-4.228, -2.034, 7.237], [-6.342, 8.137, 7.237], [-8.456, 6.102, 7.237], [-2.114, 4.068, 7.237], [-4.228, 2.034, 7.237], [-6.342, 0.0, 7.237], [-8.456, -2.034, 7.237], [-6.342, -2.034, 7.0], [-6.342, 2.034, 7.0], [-8.456, 0.0, 7.0], [-10.57, -2.034, 7.0], [-2.114, 2.034, 7.0], [-4.228, 0.0, 7.0], [-6.342, 6.102, 7.0], [-8.456, 4.068, 7.0], [-10.57, 2.034, 7.0], [-2.114, 6.102, 7.0], [-4.228, 4.068, 7.0], [-8.456, -4.068, 7.0], [-10.57, 6.102, 7.0], [-2.114, 10.171, 7.0], [-4.228, 8.137, 7.0]]}, "structure_after_dft": {"cell_A": [[0.0, 12.205, 0.0], [-10.57, -6.103, 0.0], [0.0, 0.0, 29.641]], "symbols": ["Pt", "S", "S", "Pt", "S", "S", "Pt", "S", "S", "Pt", "S", "S", "Pt", "S", "S", "Pt", "S", "S", "Pt", "S", "S", "Pt", "S", "S", "Pt", "S", "S", "Pt", "S", "S", "Pt", "S", "S", "Pt", "S", "S", "V", "V", "V", "V", "V", "V", "V", "V", "V", "V", "V", "V", "V", "V", "V", "N", "N", "N", "N", "N", "N", "N", "N", "N", "N", "N", "N", "N", "N", "N", "V", "V", "V", "V", "V", "V", "V", "V", "V", "V", "V", "V", "V", "V", "V", "N", "N", "N", "N", "N", "N", "N", "N", "N", "N", "N", "N", "N", "N", "N", "V", "V", "V", "V", "V", "V", "V", "V", "V", "V", "V", "V", "V", "V", "V", "N", "N", "N", "N", "N", "N", "N", "N", "N", "N", "N", "N", "N", "N", "N", "V", "V", "V", "V", "V", "V", "V", "V", "V", "V", "V", "V", "V", "V", "V", "N", "N", "N", "N", "N", "N", "N", "N", "N", "N", "N", "N", "N", "N", "N", "V", "V", "V", "V", "V", "V", "V", "V", "V", "V", "V", "V", "V", "V", "V", "N", "N", "N", "N", "N", "N", "N", "N", "N", "N", "N", "N", "N", "N", "N", "V", "V", "V", "V", "V", "V", "V", "V", "V", "V", "V", "V", "V", "V", "V", "N", "N", "N", "N", "N", "N", "N", "N", "N", "N", "N", "N", "N", "N", "N"], "positions_A": [[-15.096, 1.202, 21.269], [-15.082, 3.333, 22.403], [-13.502, 2.247, 19.904], [-11.635, 1.23, 21.069], [-11.627, 3.276, 22.349], [-9.886, 2.236, 19.873], [-13.333, 4.322, 21.049], [-13.264, 6.334, 22.332], [-11.419, 5.384, 19.839], [-15.042, 7.359, 21.108], [-15.006, 9.313, 22.472], [-13.215, 8.335, 19.876], [-9.804, 4.276, 21.165], [-9.784, 6.282, 22.465], [-7.975, 5.235, 20.018], [-11.465, 7.358, 21.136], [-11.488, 9.434, 22.336], [-9.568, 8.355, 20.013], [-13.318, 10.378, 21.118], [-13.292, 12.365, 22.409], [-11.878, 11.549, 19.655], [-6.266, 4.218, 21.272], [-6.222, 6.214, 22.576], [-4.584, 5.197, 19.983], [-7.943, 7.302, 21.325], [-7.587, 9.22, 22.666], [-6.248, 8.313, 20.05], [-9.747, 10.402, 21.122], [-9.885, 12.412, 22.298], [-8.057, 11.438, 19.915], [-6.233, 10.415, 21.129], [-6.265, 12.475, 22.358], [-4.502, 11.516, 19.828], [-8.075, 13.444, 21.12], [-8.101, 15.423, 22.469], [-6.284, 14.455, 19.905], [-0.356, -0.109, 17.308], [-0.26, 4.15, 17.254], [-2.426, 2.082, 17.325], [-4.407, -0.256, 17.326], [-6.536, -2.165, 17.21], [-8.861, -4.039, 17.294], [0.345, 8.177, 17.323], [-1.892, 6.002, 17.306], [-4.373, 4.353, 17.277], [-6.348, 2.248, 17.341], [-8.25, -0.239, 17.323], [-1.983, 10.242, 17.22], [-3.752, 8.135, 17.309], [-6.703, 6.228, 17.216], [-8.37, 4.203, 17.249], [-6.355, 4.258, 17.462], [-6.569, 8.11, 17.339], [-8.677, 6.186, 17.406], [-10.484, 4.045, 17.407], [-1.843, 8.13, 17.352], [-4.129, 6.261, 17.383], [-6.324, -0.078, 17.436], [-8.636, -2.13, 17.421], [-10.842, -4.084, 17.372], [-2.347, 0.018, 17.422], [-4.209, -2.199, 17.399], [-8.299, 2.05, 17.411], [-10.41, 0.048, 17.386], [-2.299, 4.059, 17.41], [-4.379, 2.082, 17.389], [-8.456, 6.102, 15.427], [-8.456, -2.034, 15.427], [0.0, 2.034, 15.427], [-2.114, 0.0, 15.427], [-4.228, -2.034, 15.427], [-6.342, 8.137, 15.427], [-8.456, 2.034, 15.427], [0.0, 6.102, 15.427], [-2.114, 4.068, 15.427], [-4.228, 2.034, 15.427], [-6.342, 0.0, 15.427], [-10.57, 4.068, 15.427], [-2.114, 8.137, 15.427], [-4.228, 6.102, 15.427], [-6.342, 4.068, 15.427], [-4.228, 4.068, 15.305], [-4.228, 8.137, 15.305], [-6.342, 6.102, 15.305], [-8.456, 4.068, 15.305], [-10.57, 2.034, 15.305], [-2.114, 6.102, 15.305], [-4.228, 0.0, 15.305], [-6.342, -2.034, 15.305], [-8.456, -4.068, 15.305], [-10.57, 6.102, 15.305], [-2.114, 10.171, 15.305], [-6.342, 2.034, 15.305], [-8.456, 0.0, 15.305], [-10.57, -2.034, 15.305], [-2.114, 2.034, 15.305], [-6.342, 6.102, 13.195], [-6.342, -2.034, 13.195], [-8.456, -4.068, 13.195], [-10.57, 6.102, 13.195], [-2.114, 10.171, 13.195], [-4.228, 8.137, 13.195], [-6.342, 2.034, 13.195], [-8.456, 0.0, 13.195], [-10.57, -2.034, 13.195], [-2.114, 2.034, 13.195], [-4.228, 0.0, 13.195], [-8.456, 4.068, 13.195], [-10.57, 2.034, 13.195], [-2.114, 6.102, 13.195], [-4.228, 4.068, 13.195], [-2.114, 4.068, 13.302], [-2.114, 8.137, 13.302], [-4.228, 6.102, 13.302], [-6.342, 4.068, 13.302], [-8.456, 2.034, 13.302], [-10.57, 0.0, 13.302], [-2.114, 0.0, 13.302], [-4.228, -2.034, 13.302], [-6.342, 8.137, 13.302], [-8.456, 6.102, 13.302], [-10.57, 4.068, 13.302], [-4.228, 2.034, 13.302], [-6.342, 0.0, 13.302], [-8.456, -2.034, 13.302], [-10.57, -4.068, 13.302], [-4.228, 6.102, 11.314], [-4.228, -2.034, 11.314], [-6.342, 8.137, 11.314], [-8.456, 6.102, 11.314], [-10.57, 4.068, 11.314], [-2.114, 8.137, 11.314], [-4.228, 2.034, 11.314], [-6.342, 0.0, 11.314], [-8.456, -2.034, 11.314], [-10.57, -4.068, 11.314], [-2.114, 0.0, 11.314], [-6.342, 4.068, 11.314], [-8.456, 2.034, 11.314], [-10.57, 0.0, 11.314], [-2.114, 4.068, 11.314], [0.0, 4.068, 11.176], [-10.57, 2.034, 11.176], [-2.114, 6.102, 11.176], [-4.228, 4.068, 11.176], [-6.342, 2.034, 11.176], [-8.456, 0.0, 11.176], [-10.57, 6.102, 11.176], [-2.114, 10.171, 11.176], [-4.228, 8.137, 11.176], [-6.342, 6.102, 11.176], [-8.456, 4.068, 11.176], [-2.114, 2.034, 11.176], [-4.228, 0.0, 11.176], [-6.342, -2.034, 11.176], [-8.456, -4.068, 11.176], [-2.114, 6.102, 9.084], [-2.114, 10.171, 9.084], [-4.228, 8.137, 9.084], [-6.342, 6.102, 9.084], [-8.456, 4.068, 9.084], [0.0, 8.137, 9.084], [-2.114, 2.034, 9.084], [-4.228, 0.0, 9.084], [-6.342, -2.034, 9.084], [-8.456, -4.068, 9.084], [0.0, 0.0, 9.084], [-4.228, 4.068, 9.084], [-6.342, 2.034, 9.084], [-8.456, 0.0, 9.084], [0.0, 4.068, 9.084], [-8.456, -2.034, 9.174], [-8.456, 2.034, 9.174], [-10.57, 0.0, 9.174], [-2.114, 4.068, 9.174], [-4.228, 2.034, 9.174], [-6.342, 0.0, 9.174], [-8.456, 6.102, 9.174], [-10.57, 4.068, 9.174], [-2.114, 8.137, 9.174], [-4.228, 6.102, 9.174], [-6.342, 4.068, 9.174], [-10.57, -4.068, 9.174], [-2.114, 0.0, 9.174], [-4.228, -2.034, 9.174], [-6.342, 8.137, 9.174], [-10.57, 0.0, 7.26], [-10.57, 4.068, 7.26], [-2.114, 8.137, 7.26], [-4.228, 6.102, 7.26], [-6.342, 4.068, 7.26], [-8.456, 2.034, 7.26], [-10.57, -4.068, 7.26], [-2.114, 0.0, 7.26], [-4.228, -2.034, 7.26], [-6.342, 8.137, 7.26], [-8.456, 6.102, 7.26], [-2.114, 4.068, 7.26], [-4.228, 2.034, 7.26], [-6.342, 0.0, 7.26], [-8.456, -2.034, 7.26], [-6.342, -2.034, 7.004], [-6.342, 2.034, 7.004], [-8.456, 0.0, 7.004], [-10.57, -2.034, 7.004], [-2.114, 2.034, 7.004], [-4.228, 0.0, 7.004], [-6.342, 6.102, 7.004], [-8.456, 4.068, 7.004], [-10.57, 2.034, 7.004], [-2.114, 6.102, 7.004], [-4.228, 4.068, 7.004], [-8.456, -4.068, 7.004], [-10.57, 6.102, 7.004], [-2.114, 10.171, 7.004], [-4.228, 8.137, 7.004]]}}], "notes_on_the_results": {"notes": ["in the first cell, the contact's top atoms have rearranged, by up to 0.51 Å over the learned potential's relaxation and DFT's, while the slab's underside was held flat, so the barriers and the step in the vacuum level include any change that this makes in the contact", "in the second cell, the contact's top atoms have rearranged, by up to 0.53 Å over the learned potential's relaxation and DFT's, while the slab's underside was held flat, so the barriers and the step in the vacuum level include any change that this makes in the contact", "a bond in the sheet has changed by over 10%, so the barriers only say where the free sheet's edges would lie"]}, "run_times": ["starting structure from the learned potential PET-MAD, 2 runs (186 to 216 atoms): 214 to 255 s each on 16 vCPUs (AMD EPYC).", "r²SCAN+rVV10 relaxation in our DFT code, 4 runs (186 to 216 atoms): 1,809 to 3,863 s each on 60 vCPUs (AMD EPYC, Intel Xeon).", "r²SCAN+rVV10 single point in our DFT code, 2 runs (186 to 216 atoms): 223 to 471 s each on 60 vCPUs (AMD EPYC).", "r²SCAN+rVV10 single points on the whole and its two parts in our DFT code, 2 runs (186 to 216 atoms): 201 to 291 s each on 60 vCPUs (AMD EPYC)."]}